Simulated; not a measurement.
{"formula": "CoRuRh2", "space_group": "Pmmm", "property": "altermagnetism and spin splitting", "method": {"name": "r²SCAN", "program": "dft", "known_error": "Its classing of a given order agreed with a second analysis for all 137 antiferromagnets in our tests, so it is as sure as the calculated order and structure."}, "notes": ["The remaining notes are on the crystal's structure and ground state.", "r²SCAN puts the magnetic metals Cr, Fe and Co too low in energy beside many of their compounds, so one that has been made can seem unstable, most of all where that element is among its competing phases.", "r²SCAN can give a metal moments that are too large, or that the real one lacks, and can choose the wrong order."], "values": {"is_altermagnet": false, "largest_spin_moment_within_a_sphere_μB": 2.05}, "structure": {"cell": {"a": 2.66, "b": 3.741, "c": 5.254}, "sites": [["Co", "1a", 0, 0, 0], ["Ru", "1c", 0, 0, 0.5], ["Rh", "2t", 0.5, 0.5, 0.2458]], "relaxed_in": "r²SCAN", "starting_structure": "a calculated one from the Alexandria database"}, "ground_state": {"method": "r²SCAN", "program": "dft", "energy_above_hull_meV_per_atom": 92, "magnetic_order": "antiferromagnetic"}, "notes_on_the_results": {"notes": ["In the calculated order, spins are parallel out to 4.59 Å, and opposed in all of the Co–Co pairs at 5.25 Å and in none at 5.32 Å. The real crystal's pattern can be another.", "It isn't an altermagnet, since a translation takes one spin's atoms to the other's, which makes the two spins' bands the same at every k-point. None of the orders that were searched is one."]}}